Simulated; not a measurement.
{"formula": "Hf3TiN4", "space_group": "Pm-3m", "property": "surface energy and work function", "of": {"face": "(1 0 0)", "terminations": ["HfTiN2, with Hf2N2 at 2.23 Å beneath it as cut", "Hf2N2, with HfTiN2 at 2.23 Å beneath it as cut"]}, "method": {"name": "r²SCAN on a slab", "program": "dft"}, "notes": ["Those differ slightly, which adds to the error of any difference between the runs, and can by itself fail a check.", "The cut breaks 20.0 Hf–Hf (3.16 Å), 20.0 Hf–Ti (3.16 Å), 15.0 Hf–N (2.23 Å) and 5.0 Ti–N (2.23 Å) bonds per nm², for the two new faces together.", "The slab's two sides differ, so its energy and stress are their means, and any pair of numbers is in the order of the terminations.", "The slab is bare and stoichiometric. A learned potential (PET-OMat) chose its cut and starting positions, from which r²SCAN relaxed it, with its middle held.", "The values leave out spin–orbit coupling."], "caution": "Some of these results are doubtful; see the notes after them.", "values": {"mean_surface_energy_J_per_m2": null, "work_function_eV": null}, "structure": {"cell": {"a": 4.469}, "sites": [["Hf", "3c", 0, 0.5, 0.5], ["Ti", "1a", 0, 0, 0], ["N", "1b", 0.5, 0.5, 0.5], ["N", "3d", 0.5, 0, 0]], "relaxed_in": "r²SCAN", "starting_structure": "an ordered model of a disordered alloy, made by putting other elements into a structure from the Materials Project or the Crystallography Open Database and relaxing it with the learned potential PET-OMat", "slab": {"atoms": 48, "thickness_A": 13.4, "surface_cell": {"a": 6.32, "b": 6.32, "gamma": 90.0}}}, "ground_state": {"method": "r²SCAN", "program": "dft", "energy_above_hull_meV_per_atom": 42, "magnetic_order": "antiferromagnetic"}, "notes_on_the_results": {"notes": ["The slab, or the cell that it's set against, may not have kept the crystal's state of spins and orbitals. So its figures are unreliable, and none is given as a value.", "The remaining notes are on the crystal's structure and ground state.", "Only some starts reach its moments, and DFT often gives such a metal moments that the real one lacks, so this one's may not be real.", "Relaxing the crystal in its magnetic order failed or led to another order, so its structure is not its own minimum."], "on_the_method": {"known_error": "None applies, since it gives no value."}}, "run_times": {"this_property": ["The learned potential PET-OMat, first guess at the structure, which DFT may not use (16 atoms): 7 s on 4 vCPUs (Intel Xeon).", "The learned potential PET-OMat, screening and relaxations of candidate slabs, 3 runs (at most 96 atoms): from 35 s (1 face) to 61 s (6 faces) on 16 vCPUs (Intel Xeon), summing to 2.5 min.", "r²SCAN relaxation in a fixed cell (48 atoms, 36 k-points, spin-polarised, cell with vacuum, 5 steps): 52 min on 16 vCPUs (Intel Xeon).", "r²SCAN single point, 4 runs (spin-polarised): from 35 s (16 atoms, 1,215 k-points) to 3.2 min (32 atoms, 117 k-points, cell with vacuum) on 16 vCPUs (AMD EPYC), summing to 5.7 min.", "r²SCAN relaxation in a fixed cell (32 atoms, 54 k-points, spin-polarised, cell with vacuum, 6 steps): 2.6 min on 16 vCPUs (AMD EPYC).", "r²SCAN relaxation in a fixed cell, with its SCF unconverged, 4 runs (96 atoms, 20 k-points, spin-polarised, cell with vacuum): 3.5 to 9.7 h each on 16 vCPUs (AMD EPYC), summing to 25 h.", "r²SCAN relaxation in a fixed cell, out of memory, 2 runs (96 atoms, 20 k-points, spin-polarised, cell with vacuum): 7 s each on 32 vCPUs (AMD EPYC).", "Together these used 416 vCPU-hours.", "These runs were for 4 cuts of its faces together."]}}